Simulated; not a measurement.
{"material": "Hf0.5Zr0.5O2 with Y on 6.25% of the cation sites and compensating vacancies on 1.56% of the O sites, as a (001) film at +1% biaxial strain", "series": ["Hf0.5Zr0.5O2 with 2 X on cation sites and 1 anion vacancy, in a cell of 32 formula units, as a (001) film at +1% strain: the element X changes", "Hf0.5Zr0.5O2 with 2 Y on cation sites and 1 anion vacancy, in a cell of 32 formula units, as a (001) film: the strain changes", "Fluorite oxides with 2 Y on cation sites and 1 anion vacancy, in a cell of 32 formula units, as a (001) film at +1% strain: the host changes"], "method": "Plane-wave PAW DFT in our DFT code, with static nuclei, in a neutral periodic cell of 32 formula units, Hf15Zr15Y2O63. Structures were searched with the learned potential PET-MAD, which also proposed the steps, and relaxed on r²SCAN+rVV10's forces at the k-point (¼, ¼, ¼). Values in r²SCAN, PBEsol and LDA are each relaxed again in that functional, on its own lattice, and HSE06's are single points on the r²SCAN+rVV10 structures. Energies, gaps and charges are taken on four k-points that include Γ, after a search for lower electronic states, which also tries spin in the main method, and in the others if the gap is narrow. A gap is between the last filled and the first empty level there, a defect's included. The smooth cutoff is centred at 570 eV, or 510 eV in HSE06. The film is a bulk cell with no surfaces, whose plane is held at this strain from the same composition's stress-free polar phase (positive is tensile). It can stretch and shear out of that plane. The polar phase's long axis is a, its polar and spacer layers alternate along b, and its polar axis is c. Space groups are those of the pure oxides. Each phase was tested for a plateau by relaxing its atoms further, towards 0.001 eV/Å, and then its cell if they moved, and any fall of over 0.5 meV per formula unit was kept. The cations are in one fixed quasi-random arrangement. Coordinations are Hoppe's effective ones, with their weighted bond lengths. PET-MAD tried each compensating vacancy or guest anion on each site in turn, separately in each stress-free phase. The search for the tetragonal phase leans against forms in which Hf and Zr lose their eighth bond, and of two searches for a sevenfold phase, one that keeps it whole is preferred to one that half collapses. Each rival phase is clamped to the same plane, in the lowest of the orientations that fit it best. The polar phase has the film's named orientation, and is listed again in its own lowest one, which is the fair match for its rivals. Lattices are in the first one's axes. The orientations that are tried follow the pure phase's shape and symmetry, so with dopants or vacancies an untried one can lie lower. The other methods keep the main one's orientations, which needn't be their lowest, as the functionals differ in how far they favour a denser one. A phase that wasn't found may last in an orientation that fits less well. Two cells' levels are lined up by the mean electrostatic potential at their O atoms. There is no vibrational, surface or interface energy.", "known_errors": ["The checks against measurements give mean differences, for r²SCAN+rVV10 unless another method is named. Our marks were set beforehand. A value's is in brackets, and changes between compositions or stresses have to be within 50% of their size, with 80% going the right way.", "The polar phase's lattice constants, against measured ones of HfO2 with Ce, Y or Zr and of ZrO2: 0.6% off on 16 values (mark 1%). This met our marks.", "The HSE06 gap, against a film of Hf0.5Zr0.5O2: 6% too high on 1 value (mark 10%). This met our marks.", "The tetragonal phase's energy over the monoclinic's at 0 K, against the heats of that change in hot HfO2 and ZrO2: 28% too high on 2 values (mark 30%); the change is 98% off. This missed our marks.", "Whether the dopants with which one lab found a high remanent polarisation (Y, La, Sr, Ba, Nd, Sm and Er) favour polar over monoclinic HfO2, at 6.25%, more than those with a low one (Al, Ga, In, Mg, Co and Ni): 42 of 42 pairs go the right way. This met our marks. The order within either group wasn't tested.", "Which way HfO2's phases move with more Y, Sr, Ba, Mg or Ce, against experiment: 5 of 6 go the right way. This met our marks. The wrong one is Mg's.", "Other dopants weren't checked, nor the effects of vacancies or strain.", "VASP's r²SCAN+rVV10 differs by 6% on 23 energies (of 36 meV per formula unit on average).", "In undoped crystals, on 33 energies (of 47 meV per formula unit on average), the differences from the RPA are 6% for r²SCAN+rVV10, 33% for r²SCAN, 13% for PBEsol, 35% for LDA and 50% for HSE06.", "A doped cell's stress-free phases are searched twice, the second time harder. So a lower form may remain.", "Another quasi-random arrangement of the dopants changed 84 energies between phases by 24% on average, and 28 meV per formula unit at most."], "doubts": ["Some of these results are doubtful; see the notes after them."], "energy_over_the_polar_phase_meV_per_formula_unit": {"monoclinic (P2₁/c)": {"r²SCAN+rVV10": -25.6, "r²SCAN": -39.7, "PBEsol": -43.3, "LDA": -32.2, "HSE06": -49.5, "methods_agree_on_the_sign": "yes"}, "antipolar orthorhombic (Pbca)": {"r²SCAN+rVV10": -16.1, "r²SCAN": -11.5, "PBEsol": -13.5, "LDA": -16.2, "HSE06": -7.6, "methods_agree_on_the_sign": "yes"}, "tetragonal (P4₂/nmc)": {"r²SCAN+rVV10": 31.3, "r²SCAN": 30.3, "PBEsol": 29.7, "LDA": 26.9, "HSE06": 29.9, "methods_agree_on_the_sign": "yes"}, "best-oriented polar": {"r²SCAN+rVV10": -5.5, "r²SCAN": -5.4, "PBEsol": -5.2, "LDA": -5.1, "HSE06": -4.4, "methods_agree_on_the_sign": "yes"}}, "lowest_of_these": {"r²SCAN+rVV10": "monoclinic", "r²SCAN": "monoclinic", "PBEsol": "monoclinic", "LDA": "monoclinic", "HSE06": "monoclinic"}, "changes": {"from": "Hf0.5Zr0.5O2 with Y on 6.25% of the cation sites and compensating vacancies on 1.56% of the O sites, as a (001) film at 0% biaxial strain", "the monoclinic (P2₁/c) phase's energy over that of the polar phase in the film's named orientation, in meV per formula unit": {"r²SCAN+rVV10": -5.7, "r²SCAN": -4.7, "PBEsol": -6.1, "LDA": -7.4, "HSE06": -5.2, "methods_agree_on_the_sign": "yes"}, "the antipolar orthorhombic (Pbca) phase's energy over that of the polar phase in the film's named orientation, in meV per formula unit": {"r²SCAN+rVV10": -5.1, "r²SCAN": -4.1, "PBEsol": -5.1, "LDA": -5.9, "HSE06": -2.1, "methods_agree_on_the_sign": "yes"}, "the tetragonal (P4₂/nmc) phase's energy over that of the polar phase in the film's named orientation, in meV per formula unit": {"r²SCAN+rVV10": 3.1, "r²SCAN": 1.0, "PBEsol": 3.0, "LDA": 7.6, "HSE06": 1.4, "methods_agree_on_the_sign": "too close to tell", "note": "In the other case the tetragonal cell has lost many of its eighth bonds."}, "the best-oriented polar phase's energy over that of the polar phase in the film's named orientation, in meV per formula unit": {"r²SCAN+rVV10": -5.5, "r²SCAN": -5.4, "PBEsol": -5.2, "LDA": -5.1, "HSE06": -4.4, "methods_agree_on_the_sign": "yes"}, "the polar phase's gap, in eV": {"r²SCAN+rVV10": -0.01, "r²SCAN": -0.01, "PBEsol": -0.01, "LDA": -0.01, "HSE06": -0.01, "methods_agree_on_the_sign": "too close to tell"}, "the polar phase's last filled and first empty levels, in eV": {"HSE06": [-0.01, -0.03]}}, "phases": {"polar orthorhombic (Pca2₁)": {"search": "PET-MAD relaxed 17 starts, of which 17 kept this phase, and r²SCAN+rVV10 refined 1.", "r²SCAN+rVV10": {"a_b_c_A": [5.315, 5.105, 5.061], "angles_deg": [89.7, 90.0, 90.0], "volume_per_cation_site_A3": 34.33, "by_element": {"Y": {"coordination": 6.4, "bond_A": 2.266, "bader_charge_e": 2.24}, "Hf": {"coordination": 6.7, "bond_A": 2.138, "bader_charge_e": 2.73}, "Zr": {"coordination": 6.6, "bond_A": 2.148, "bader_charge_e": 2.69}, "O": {"coordination": 3.4, "bond_A": 2.147, "bader_charge_e": -1.36}}, "mean_anion_shifts_from_fluorite_A": {"tetragonal_along_a": 0.354, "polar_along_c": 0.263, "antipolar_along_c": 0.262}, "mean_stress_in_the_plane_GPa": 4.3, "rms_shift_from_the_pure_phase_A": 0.1}, "r²SCAN": {"a_b_c_A": [5.331, 5.117, 5.077], "angles_deg": [89.6, 90.0, 90.0]}, "PBEsol": {"a_b_c_A": [5.306, 5.1, 5.052], "angles_deg": [89.6, 90.0, 90.0]}, "LDA": {"a_b_c_A": [5.259, 5.062, 5.008], "angles_deg": [89.6, 90.0, 90.0]}, "gap_eV": {"r²SCAN+rVV10": 3.78, "r²SCAN": 3.86, "PBEsol": 3.39, "LDA": 3.35, "HSE06": 4.89}, "lowest_sites_found": [{"what": "anion vacancy", "bonded_sites": ["Hf", "Y", "Zr"], "nearest_dopant_A": 2.1}]}, "monoclinic (P2₁/c)": {"search": "PET-MAD relaxed 22 starts, of which 22 kept this phase, and r²SCAN+rVV10 refined 4.", "r²SCAN+rVV10": {"a_b_c_A": [5.315, 5.105, 5.256], "angles_deg": [98.9, 90.2, 90.0], "volume_per_cation_site_A3": 35.23, "by_element": {"Y": {"coordination": 6.8, "bond_A": 2.273, "bader_charge_e": 2.24}, "Hf": {"coordination": 6.6, "bond_A": 2.13, "bader_charge_e": 2.72}, "Zr": {"coordination": 6.6, "bond_A": 2.144, "bader_charge_e": 2.68}, "O": {"coordination": 3.4, "bond_A": 2.143, "bader_charge_e": -1.36}}, "mean_stress_in_the_plane_GPa": 2.8}, "r²SCAN": {"a_b_c_A": [5.331, 5.117, 5.285], "angles_deg": [99.0, 90.2, 90.0]}, "PBEsol": {"a_b_c_A": [5.306, 5.1, 5.264], "angles_deg": [99.2, 90.1, 90.0]}, "LDA": {"a_b_c_A": [5.259, 5.062, 5.211], "angles_deg": [99.2, 90.1, 90.0]}, "gap_eV": {"r²SCAN+rVV10": 4.18, "r²SCAN": 4.25, "PBEsol": 3.75, "LDA": 3.69, "HSE06": 5.3}, "last_filled_and_first_empty_levels'_shifts_from_the_polar_phase_eV": {"HSE06": [-0.04, 0.37]}, "lowest_sites_found": [{"what": "anion vacancy", "bonded_sites": ["Hf", "Hf", "Zr"], "nearest_dopant_A": 3.6}]}, "antipolar orthorhombic (Pbca)": {"search": "PET-MAD relaxed 18 starts, of which 18 kept this phase, and r²SCAN+rVV10 refined 2.", "r²SCAN+rVV10": {"a_b_c_A": [5.315, 5.105, 4.996], "angles_deg": [90.0, 90.3, 90.0], "volume_per_cation_site_A3": 33.89, "by_element": {"Y": {"coordination": 6.4, "bond_A": 2.262, "bader_charge_e": 2.24}, "Hf": {"coordination": 6.8, "bond_A": 2.138, "bader_charge_e": 2.73}, "Zr": {"coordination": 6.7, "bond_A": 2.151, "bader_charge_e": 2.69}, "O": {"coordination": 3.4, "bond_A": 2.147, "bader_charge_e": -1.36}}, "mean_stress_in_the_plane_GPa": 2.9}, "r²SCAN": {"a_b_c_A": [5.331, 5.117, 5.01], "angles_deg": [90.0, 90.3, 90.0]}, "PBEsol": {"a_b_c_A": [5.306, 5.1, 4.991], "angles_deg": [90.0, 90.3, 90.0]}, "LDA": {"a_b_c_A": [5.259, 5.062, 4.951], "angles_deg": [90.0, 90.3, 90.0]}, "gap_eV": {"r²SCAN+rVV10": 3.96, "r²SCAN": 4.04, "PBEsol": 3.55, "LDA": 3.5, "HSE06": 5.07}, "last_filled_and_first_empty_levels'_shifts_from_the_polar_phase_eV": {"HSE06": [-0.1, 0.08]}, "lowest_sites_found": [{"what": "anion vacancy", "bonded_sites": ["Hf", "Y", "Zr"], "nearest_dopant_A": 2.0}]}, "tetragonal (P4₂/nmc)": {"search": "PET-MAD relaxed 17 starts, of which 7 kept this phase, and r²SCAN+rVV10 refined 4.", "r²SCAN+rVV10": {"a_b_c_A": [5.315, 5.105, 5.076], "angles_deg": [91.4, 88.4, 90.0], "volume_per_cation_site_A3": 34.41, "by_element": {"Y": {"coordination": 7.3, "bond_A": 2.323, "bader_charge_e": 2.27}, "Hf": {"coordination": 6.2, "bond_A": 2.123, "bader_charge_e": 2.73}, "Zr": {"coordination": 6.3, "bond_A": 2.147, "bader_charge_e": 2.69}, "O": {"coordination": 3.2, "bond_A": 2.144, "bader_charge_e": -1.36}}, "mean_stress_in_the_plane_GPa": 4.6, "rms_shift_from_the_pure_phase_A": 0.24, "share_of_Hf_and_Zr_with_eight_bonds_of_those_that_vacancies_allow": 0.38}, "r²SCAN": {"a_b_c_A": [5.331, 5.117, 5.092], "angles_deg": [91.4, 88.1, 90.0]}, "PBEsol": {"a_b_c_A": [5.306, 5.1, 5.07], "angles_deg": [91.4, 88.2, 90.0]}, "LDA": {"a_b_c_A": [5.259, 5.062, 5.023], "angles_deg": [91.3, 88.5, 90.0]}, "gap_eV": {"r²SCAN+rVV10": 4.55, "r²SCAN": 4.55, "PBEsol": 4.03, "LDA": 4.06, "HSE06": 5.69}, "last_filled_and_first_empty_levels'_shifts_from_the_polar_phase_eV": {"HSE06": [-0.07, 0.74]}, "lowest_sites_found": [{"what": "anion vacancy", "bonded_sites": ["Hf", "Hf", "Zr", "Zr"], "nearest_dopant_A": 4.2}]}, "best-oriented polar": {"search": "PET-MAD relaxed 18 starts, of which 18 kept this phase, and r²SCAN+rVV10 refined 2.", "r²SCAN+rVV10": {"a_b_c_A": [5.315, 5.105, 5.031], "angles_deg": [89.7, 90.1, 90.0], "volume_per_cation_site_A3": 34.13, "by_element": {"Y": {"coordination": 6.3, "bond_A": 2.262, "bader_charge_e": 2.24}, "Hf": {"coordination": 6.7, "bond_A": 2.134, "bader_charge_e": 2.73}, "Zr": {"coordination": 6.6, "bond_A": 2.145, "bader_charge_e": 2.69}, "O": {"coordination": 3.4, "bond_A": 2.143, "bader_charge_e": -1.36}}, "mean_stress_in_the_plane_GPa": 2.4}, "r²SCAN": {"a_b_c_A": [5.331, 5.117, 5.045], "angles_deg": [89.6, 90.1, 90.0]}, "PBEsol": {"a_b_c_A": [5.306, 5.1, 5.025], "angles_deg": [89.6, 90.2, 90.0]}, "LDA": {"a_b_c_A": [5.259, 5.062, 4.984], "angles_deg": [89.6, 90.2, 90.0]}, "gap_eV": {"r²SCAN+rVV10": 3.81, "r²SCAN": 3.89, "PBEsol": 3.42, "LDA": 3.38, "HSE06": 4.92}, "last_filled_and_first_empty_levels'_shifts_from_the_polar_phase_eV": {"HSE06": [-0.01, 0.02]}}, "non-polar orthorhombic (Pbcn)": {"not_found": "It wasn't found without stress, so it wasn't tried as a film."}}, "r²SCAN+rVV10_structure_of_the_polar_phase": {"cell_A": [[10.63, 0.0, 0.0], [0.0, 10.211, 0.0], [-0.002, 0.06, 10.121]], "fractional_positions": {"Y": "0.0113 0.0047 0.0026; 0.2342 0.5148 0.2579", "Hf": "0.0151 0.0095 0.4988; 0.9810 0.2421 0.7501; 0.0156 0.5083 0.5037; 0.9849 0.7421 0.2500; 0.2642 0.2413 0.5016; 0.2661 0.7446 0.5022; 0.5015 0.2368 0.2587; 0.4856 0.2422 0.7511; 0.5141 0.5093 0.9966; 0.5130 0.5115 0.4962; 0.4844 0.7438 0.2486; 0.7339 0.0087 0.7519; 0.7649 0.2434 0.0002; 0.7671 0.2423 0.5020; 0.7668 0.7391 0.9966", "Zr": "0.9830 0.2452 0.2509; 0.0141 0.5086 0.0001; 0.9830 0.7410 0.7499; 0.2343 0.0103 0.2537; 0.2326 0.0050 0.7444; 0.2591 0.2320 0.9812; 0.2350 0.5075 0.7498; 0.2648 0.7423 0.9985; 0.5157 0.0075 0.0025; 0.5160 0.0059 0.5025; 0.4855 0.7415 0.7499; 0.7406 0.0068 0.2498; 0.7334 0.5112 0.2499; 0.7327 0.5070 0.7479; 0.7664 0.7438 0.5001", "O": "0.1440 0.1504 0.1270; 0.1146 0.1461 0.3755; 0.1332 0.1435 0.6215; 0.1190 0.1483 0.8664; 0.0690 0.4051 0.1757; 0.1744 0.4054 0.4421; 0.0635 0.4107 0.6853; 0.1867 0.4107 0.9371; 0.1280 0.6550 0.1230; 0.1127 0.6476 0.3796; 0.1374 0.6423 0.6248; 0.1142 0.6384 0.8730; 0.0712 0.9111 0.1970; 0.1865 0.9150 0.4372; 0.0651 0.9087 0.6766; 0.1873 0.9044 0.9198; 0.3879 0.1416 0.1246; 0.3692 0.1127 0.3744; 0.3873 0.1111 0.6237; 0.3662 0.1013 0.8717; 0.4163 0.3557 0.4035; 0.3159 0.3384 0.6784; 0.4272 0.3443 0.9257; 0.3884 0.6106 0.1230; 0.3702 0.6205 0.3801; 0.3850 0.6057 0.6254; 0.3652 0.6081 0.8743; 0.3230 0.8511 0.1731; 0.4327 0.8471 0.4256; 0.3199 0.8412 0.6757; 0.4369 0.8410 0.9284; 0.6393 0.1435 0.1286; 0.6198 0.1426 0.3807; 0.6374 0.1444 0.6291; 0.6114 0.1436 0.8785; 0.5527 0.4070 0.1728; 0.6726 0.4031 0.4234; 0.5634 0.4061 0.6714; 0.6775 0.4067 0.9258; 0.6344 0.6432 0.1242; 0.6135 0.6439 0.3738; 0.6333 0.6409 0.6223; 0.6157 0.6431 0.8740; 0.5679 0.9131 0.1821; 0.6836 0.9089 0.4287; 0.5676 0.9096 0.6799; 0.6827 0.9102 0.9305; 0.8813 0.1170 0.1304; 0.8654 0.1083 0.3790; 0.8859 0.1072 0.6252; 0.8574 0.1139 0.8716; 0.8126 0.3478 0.1759; 0.9266 0.3459 0.4287; 0.8161 0.3420 0.6763; 0.9325 0.3398 0.9289; 0.8833 0.6087 0.1245; 0.8637 0.6080 0.3742; 0.8846 0.6075 0.6245; 0.8615 0.6000 0.8742; 0.8212 0.8441 0.1723; 0.9323 0.8432 0.4282; 0.8146 0.8424 0.6784; 0.9278 0.8286 0.9232"}}, "notes_on_the_results": {"doubts": ["The cell that is listed as tetragonal is so only on average. It has distorted with the cell's own period, and only 38% of the Hf and Zr that could have eight bonds keep them. An undistorted tetragonal phase would lie higher."]}, "run_times": ["one phase's search with PET-MAD, and its r²SCAN+rVV10 relaxations in our DFT code, 5 runs (95 atoms): 742 to 1,811 s each on 4 vCPUs (AMD EPYC).", "one phase's search with PET-MAD, and its r²SCAN+rVV10 relaxations in our DFT code, 5 runs (95 atoms): 990 to 2,363 s each on 8 vCPUs (AMD EPYC).", "tighter r²SCAN+rVV10 relaxations of the phases in our DFT code, 6 runs (95 atoms): 44 to 134 s each on 8 vCPUs (AMD EPYC, AMD EPYC 9755, Intel Xeon).", "one phase's r²SCAN+rVV10 relaxations in our DFT code as a clamped film, with starts and steps from PET-MAD, 5 runs (95 atoms): 207 to 1,591 s each on 8 vCPUs (AMD EPYC, Intel Xeon).", "r²SCAN+rVV10 single points in our DFT code, with a search for lower electronic states and Bader charges (95 atoms): 1,972 s on 8 vCPUs (Intel Xeon).", "the phases, bands and saddle relaxed again in r²SCAN, in our DFT code, with steps from PET-MAD (95 atoms): 5,268 s on 8 vCPUs (Intel Xeon).", "tighter r²SCAN relaxations of the phases in our DFT code (95 atoms): 536 s on 8 vCPUs (Intel Xeon).", "r²SCAN single points in our DFT code, with a search for lower electronic states (95 atoms): 640 s on 8 vCPUs (AMD EPYC).", "the phases, bands and saddle relaxed again in PBEsol, in our DFT code, with steps from PET-MAD (95 atoms): 2,137 s on 8 vCPUs (Intel Xeon).", "tighter PBEsol relaxations of the phases in our DFT code (95 atoms): 296 s on 8 vCPUs (Intel Xeon).", "PBEsol single points in our DFT code, with a search for lower electronic states (95 atoms): 161 s on 8 vCPUs (AMD EPYC).", "the phases, bands and saddle relaxed again in LDA, in our DFT code, with steps from PET-MAD (95 atoms): 1,752 s on 8 vCPUs (AMD EPYC).", "tighter LDA relaxations of the phases in our DFT code (95 atoms): 313 s on 8 vCPUs (Intel Xeon).", "LDA single points in our DFT code, with a search for lower electronic states (95 atoms): 214 s on 8 vCPUs (Intel Xeon).", "HSE06 single points in our DFT code, with a search for lower electronic states (95 atoms): 3,589 s on 16 vCPUs (Intel Xeon).", "HSE06 single points in our DFT code, with a search for lower electronic states (95 atoms): 145 s on one H100."]}